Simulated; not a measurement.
{"formula": "CoI2", "space_group": "P-3m1", "property": "relaxed structure and ground state", "method": {"name": "rev-vdW-DF2", "program": "VASP 6.6.1", "in_general": "The crystal is relaxed with density functional theory in VASP, a plane-wave PAW code, using rev-vdW-DF2, a nonlocal van der Waals functional, with spin. DFT starts from a learned potential's guess (PET-MAD or PET-OMat) where that lies near the starting structure, and from the starting structure too where the guess goes far. A few collinear magnetic orders are tried wherever a moment survives, and the relaxation keeps the starting symmetry unless such an order lowers it. All this is at 0 K, for perfectly ordered crystals, without zero-point energy, spin–orbit coupling or a Hubbard U. VASP gives the energies, forces and stresses, and our own optimiser moves the atoms and the cell, with the stress corrected for the finite cutoff.", "caveats": ["This functional's exchange is a GGA's, which makes a magnetic insulator's gap far too narrow, or closes it. In our test rev-vdW-DF2 gave NiCl₂ 1.0 eV, where HSE06 gave 4.2.", "The ground state's runs didn't search the filling of the open d or f shell, so a state of lower energy, perhaps with a gap, may have been missed."]}, "notes": ["This functional's exchange is a GGA's, which makes a magnetic insulator's gap far too narrow, or closes it. In our test rev-vdW-DF2 gave NiCl₂ 1.0 eV, where HSE06 gave 4.2."], "values": {"volume_Å3_per_atom": 27.07, "density_g_per_cm3": 6.39, "formation_energy_eV_per_atom": -0.019, "band_gap_eV": 0.0, "magnetic_order": "antiferromagnetic", "net_spin_moment_μB_per_formula_unit": 0.0, "largest_atomic_spin_moment_μB": 1.16}, "structure": {"cell": {"a": 3.869, "c": 6.266}, "sites": [["Co", "1a", 0, 0, 0], ["I", "2d", "1/3", "2/3", 0.232]], "relaxed_in": "rev-vdW-DF2", "starting_structure": "a calculated one from the Materials Project", "before_relaxation": {"space_group": "P-3m1", "cell": {"a": 3.892, "c": 6.634}, "sites": [["Co", "1a", 0, 0, 0], ["I", "2d", "1/3", "2/3", 0.2228]]}}, "measured": ["Measured at an unlisted temperature: a = 3.960 Å and c = 6.650 Å (Wyckoff, Crystal Structures, volume 1, 1963; COD 9009100). The relaxed volume is 10.1% smaller. Only the cell is compared, since that entry's coordinates are uncertain."], "notes_on_the_results": {"notes": ["Relaxed CoI₂: space group P-3m1, 3 atoms in the primitive cell, 27.07 Å³ per atom, 6.39 g/cm³", "Neighbours: Co has 6 I at 2.66 Å [CoI₆ octahedron, angles 87 to 93°]. I has 3 Co at 2.66 Å. The shortest Co–Co distance is 3.87 Å.", "The strongest bonds, judged by their lengths, form layers, and the shortest contact between those is I–I at 4.03 Å.", "Formation energy: −0.019 eV per atom, from ferromagnetic hcp Co (space group P6_3/mmc) and solid I₂ (space group Cmce).", "Magnetism: undecided, since the lowest states are too close to rank with confidence. One has a net moment of 1.0 μB per formula unit, and the results here are for another, which is antiferromagnetic, with no net moment. Spins are opposed in 2/3 of the Co–Co pairs at 3.87 Å. The spins form alternating (011) layers, 3.0 Å apart. The moments within atomic spheres, whose radii are about 0.4 of each atom's shortest bond and so grow with it, are Co ±1.16 μB.", "This is the lowest state found from 16 collinear starts. On the structure relaxed from parallel spins, rougher runs with fewer k-points give the states these energies in meV per Co, by the share of Co–Co pairs that are opposed: parallel, 0; this order (2/3 at 3.85 Å, all at 6.21 Å and 2/3 at 6.68 Å), +0.1; 2/3 at 3.85 Å, none at 6.21 Å and 1/3 at 6.68 Å, +8.8; 2/3 at 3.85 Å, none at 6.21 Å and 2/3 at 6.68 Å, +11.2. With each relaxed and with the full k-points, this state lies 4.1 meV per Co below parallel spins. The list leaves out further states, from +15.8 up.", "This order strains the crystal by up to 1.4%, which is averaged out in the structure above. Before that averaging, Co has 6 I (4 at 2.64 and 2 at 2.71 Å).", "Band gap (rev-vdW-DF2): none, so it is a metal. The density of states at the Fermi level, averaged over about 0.1 eV, is 1.14 per eV per atom."]}, "run_times": {"this_calculation": ["VASP, rev-vdW-DF2 single point, 22 runs (light settings): from 8 s (3 atoms, 240 k-points) to 6.2 min (12 atoms, 72 k-points, spin-polarised) on 16 vCPUs, summing to 27 min.", "The learned potential PET-OMat, finite-difference Hessian to precondition DFT's relaxation, 8 runs: from 8 s (3 atoms) to 11 s (6 atoms) on 4 vCPUs, summing to 76 s.", "VASP, rev-vdW-DF2 relaxation, 8 runs (spin-polarised): from 85 s (3 atoms, 288 k-points, 3 steps) to 24 min (6 atoms, 972 k-points, 5 steps) on 16 vCPUs, summing to 80 min.", "VASP, rev-vdW-DF2 single point with band energies (6 atoms, 288 k-points, bands at 214 k-points, spin-polarised): 3.7 min on 16 vCPUs (AMD EPYC).", "Together these used 29 vCPU-hours."]}}